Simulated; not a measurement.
{"formula": "CuBr2", "space_group": "C2/m", "property": "infrared spectrum", "method": {"name": "r²SCAN+rVV10, from the harmonic vibrations at Γ and the Born charges, with those charges from Berry phases, and with the electronic permittivity in HSE06", "program": "dft", "known_error": "In our tests of r²SCAN on 200 measured infrared and Raman lines of 41 crystals, half of the frequencies were within 1.6% and nine in ten within 7%, soft ones worst, but no intensity was compared with a measurement; none of those tests was on a magnet."}, "notes": ["In our tests HSE06's electronic permittivity was 5% below the measured one in MnO, and 7 to 25% below PBEsol+U's in four oxides.", "Only a few kinds of bond are examined in naming a mode's motion, so it may also stretch others.", "The magnetic order has less symmetry than the atoms, and the modes are averaged over its domains, so any splitting that it causes is left out.", "The lines are at their harmonic, transverse frequencies. Stability away from Γ wasn't calculated. Intensities are areas, averaged over directions and for a mole of the formula as it's written. A relative one has the largest as 100, and is null where symmetry forbids the line. Brackets give the direction of the field that is absorbed. Only the main shares of the kinetic energy are given.", "The remaining notes are on the crystal's structure and ground state.", "Without a U, the gap in r²SCAN+rVV10 of a compound with moments on an open d shell can be several times too narrow.", "r²SCAN+rVV10 can choose the wrong magnetic order, or give one to a crystal that really has none."], "caution": "The crystal's structure or ground state is in some doubt; see the notes after the results.", "values": {"infrared_active_lines": 3, "strongest_line_cm-1": 225, "its_intensity_km_per_mol": 107, "total_intensity_km_per_mol": 165, "highest_polar_longitudinal_frequency_cm-1": 249, "lines": [{"frequency_cm-1": 64, "symmetry": "Ag", "relative_intensity": null, "raman_active": true, "kinetic_energy": "Br 100%"}, {"frequency_cm-1": 72, "symmetry": "Bu (⊥ b)", "relative_intensity": 37, "raman_active": false, "kinetic_energy": "Cu 72%, Br 28%"}, {"frequency_cm-1": 107, "symmetry": "Bg", "relative_intensity": null, "raman_active": true, "kinetic_energy": "Br 100%"}, {"frequency_cm-1": 178, "symmetry": "Ag", "relative_intensity": null, "raman_active": true, "kinetic_energy": "Br 100%"}, {"frequency_cm-1": 225, "symmetry": "Au (∥ b)", "relative_intensity": 100, "raman_active": false, "kinetic_energy": "Cu 72%, Br 28%", "motion": "stretches Cu–Br"}, {"frequency_cm-1": 244, "symmetry": "Bu (⊥ b)", "relative_intensity": 16, "raman_active": false, "kinetic_energy": "Cu 72%, Br 28%", "motion": "stretches Cu–Br"}]}, "structure": {"cell": {"a": 7.095, "b": 3.475, "c": 6.984, "beta": 119.11}, "sites": [["Cu", "2a", 0, 0, 0], ["Br", "4i", 0.2694, 0, 0.7595]], "relaxed_in": "r²SCAN+rVV10", "starting_structure": "a measured one from the Crystallography Open Database"}, "ground_state": {"method": "r²SCAN+rVV10", "program": "dft", "energy_above_hull_meV_per_atom": 0, "magnetic_order": "antiferromagnetic"}, "notes_on_the_results": {"notes": ["By symmetry, the optical modes are 2Ag + Bg, seen in Raman spectra alone; and Au + 2Bu, seen in infrared spectra alone.", "The Born charges, as means over directions and each element's atoms, are 1.48 for Cu and −0.74 for Br. A line's dipole needn't follow from the mean Born charges, since their principal values run from 0.77 to 2.24 for Cu and from −1.12 to −0.39 for Br.", "The remaining notes are on the crystal's structure and ground state.", "Learned potentials relaxed some other structures of this formula and put them higher, and DFT didn't calculate them, so one may still be lower.", "A non-collinear magnetic order, of which none was calculated, is likely to be lower.", "In its magnetic order, a distortion strains the crystal by up to 0.2% and shifts atoms by up to 0.01 Å, which is averaged out in the structure that is given."]}, "run_times": {"this_property": ["r²SCAN+rVV10 finite-difference Γ-point phonons with their ground state (12 atoms, 80 k-points, spin-polarised): 2.9 min on 16 vCPUs (AMD EPYC).", "r²SCAN+rVV10 single point with Berry-phase polarisation, 19 runs (12 atoms, 180 k-points, spin-polarised): 18 to 39 s each on 16 vCPUs (AMD EPYC), summing to 11 min.", "HSE06 single point (12 atoms, 30 k-points, spin-polarised): 44 s on 16 vCPUs (AMD EPYC).", "HSE06 DFPT permittivity and Born charges with their ground state (12 atoms, 30 k-points, further k-points of its own for the field's response, spin-polarised): 11 min on 32 vCPUs (AMD EPYC).", "Together these used 9.6 vCPU-hours."]}}